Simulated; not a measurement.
{"formula": "SnBi3", "space_group": "Pmmn", "property": "relaxed structure and formation energy", "method": {"name": "r²SCAN+rVV10", "program": "our DFT code"}, "notes": ["A learned potential took the relaxation's first steps, and DFT finished it. No distortion of lower symmetry was looked for, except any that an order of spins or orbitals brings, so the crystal may be unstable against one.", "The hull is built from a list of measured and predicted phases of these elements, in the same method. Most of those were relaxed by a learned potential and then loosely by DFT, which in a few left the potential's cell as it was.", "Without spin–orbit coupling, which lowers free atoms of Tl, Pb, Bi and Po, the cohesive energy is too high.", "The states at the Fermi level are averaged over about 0.1 eV.", "A label such as Bi1 counts that element's sites, in the structure's order.", "The formation energy is relative to grey Sn and rhombohedral Bi."], "caution": "Some of these results are doubtful; see the notes after them.", "structure": {"origin_choice": 2, "cell": {"a": 6.276, "b": 8.856, "c": 4.811}, "sites": [["Sn", "2a", 0.25, 0.25, 0.026], ["Bi", "2b", 0.25, 0.75, 0.0394], ["Bi", "4e", 0.25, 0.0084, 0.4621]], "relaxed_in": "r²SCAN+rVV10", "before_relaxation": {"source": "a calculated one from the Alexandria database", "space_group": "Pmmn", "origin_choice": 2, "cell": {"a": 6.308, "b": 9.04, "c": 4.942}, "sites": [["Sn", "2a", 0.25, 0.25, 0.0522], ["Bi", "2b", 0.25, 0.75, 0.0609], ["Bi", "4e", 0.25, 0.0063, 0.4752]]}}, "values": {"formation_energy_eV_per_atom": 0.061, "energy_above_hull_meV_per_atom": 61, "cohesive_energy_eV_per_atom": 2.72, "band_gap_eV": 0.0, "states_at_fermi_level_per_eV_per_atom": 0.42, "unenhanced_sommerfeld_coefficient_mJ_per_K2_per_mol_of_atoms": 0.99, "density_g_per_cm3": 9.26, "volume_Å3_per_atom": 33.42, "magnetic_order": "none", "formation_energy_with_spin_orbit_eV_per_atom": 0.078, "band_gap_with_spin_orbit_eV": 0.0, "states_at_fermi_level_with_spin_orbit_per_eV_per_atom": 0.56, "dimensions_of_bonding": 3, "is_polar": false, "nearest_neighbours_Å": {"Sn–Bi": 3.0, "Bi–Bi": 3.06}, "neighbours": {"Sn": "6 Bi (2 at 3.00, 2 at 3.15 and 2 at 3.45 Å) [octahedron, uneven bonds, angles 77 to 96°]", "Bi1": "4 Bi (2 at 3.06 and 2 at 3.60 Å) and 2 Sn at 3.15 Å", "Bi2": "2 Sn at 3.00 and 3.45 Å and 4 Bi (1 at 3.06, 2 at 3.16 and 1 at 3.60 Å)"}, "lowest_mixture_of_other_formulas": [{"formula": "Bi", "share_of_atoms": 0.75}, {"formula": "Sn", "share_of_atoms": 0.25}], "energy_above_that_mixture_meV_per_atom": 61}, "notes_on_the_results": {"notes": ["The values with spin–orbit coupling rest on a further run, with no atom moved. All the others leave it out. In our tests on six compounds, our DFT code and VASP differed by 0.01 eV per atom on average in the coupling's effect on the formation energy. The coupling's change in the states at the Fermi level is only rough, above all near a band's edge, since its tetrahedra aren't corrected for the bands' curvature.", "Another structure of this formula, one built by analogy with a form of SnP₃, in space group R-3m, lies 1 meV per atom above the crystal, which counts as a tie, and has nearly the same volume.", "No lower state came from starting with parallel or opposed spins."], "on_the_method": {"known_error": "On compounds with a large volume per atom in our tests, it missed measured formation enthalpies by 0.06 eV per atom and volumes by 1.7% on average. Its competing phases and elements may have used any of our builds. Put on one zero, their energies agreed within 0.13 meV per atom in nine of ten, but about one magnetic run in fifty ended in another state."}}, "run_times": {"relaxation_and_ground_state": ["The learned potential PET-MAD, first guess at the structure, which DFT may not use (8 atoms): 13 s on 4 vCPUs (Intel Xeon).", "Our DFT code, r²SCAN+rVV10 single point, 7 runs (8 atoms): from 6 s (120 k-points, light settings) to 24 s (120 k-points, spin-polarised, light settings) on 4 vCPUs, summing to 1.9 min.", "Our DFT code, r²SCAN+rVV10 single point, 5 runs: from 6 s to 17 s (both of those: 16 atoms, 60 k-points, spin-polarised, light settings) on 16 vCPUs, summing to 57 s.", "Our DFT code, r²SCAN+rVV10 relaxation, 3 runs (8 atoms): from 9 s (144 k-points, 2 steps) to 13 s (144 k-points, 12 steps) on 16 vCPUs, summing to 32 s.", "Our DFT code, r²SCAN+rVV10 single point with band energies (8 atoms, 180 k-points, bands at 170 k-points): 17 s on 16 vCPUs (Intel Xeon).", "Our DFT code, r²SCAN+rVV10 single point with density of states (8 atoms, 90 k-points, 720-point k-mesh for the density of states): 4 s on 16 vCPUs (AMD EPYC).", "Our DFT code, r²SCAN+rVV10+SOC single point with density of states (8 atoms, 90 k-points, 720-point k-mesh for the density of states): 39 s on 16 vCPUs (Intel Xeon).", "Together these used 48 vCPU-minutes."]}}